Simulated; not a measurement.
{"formula": "Zn3ScAlO6", "space_group": "R3m", "property": "effective masses", "method": {"name": "r²SCAN without spin–orbit coupling or phonons, as the bare bands' conductivity masses, averaged over each edge's carriers at 300 K", "program": "The DFT code and BoltzTraP2 26.3.1", "known_error": "In our tests against HSE06 with spin–orbit coupling, r²SCAN's mean masses were 8% off for the electrons of 12 semiconductors and 13% off for the holes of nine, which were mostly too light."}, "notes": ["A carrier's mass is the harmonic mean over directions.", "The distance to the next band is the least at one k-point, among the states within 0.1 eV of the edge.", "Values are capped at 50 mₑ. A heavier mass is only rough, and the interpolation's noise can make it far too light.", "The remaining notes are on the crystal's structure and ground state.", "The gap in r²SCAN is typically 20 to 30% too narrow, by our tests."], "structure": {"cell": {"a": 3.216, "c": 41.128}, "sites": [["Zn", "3a", 0, 0, 0], ["Zn", "3a", 0, 0, 0.1242], ["Zn", "3a", 0, 0, 0.5213], ["Sc", "3a", 0, 0, 0.2607], ["Al", "3a", 0, 0, 0.3954], ["O", "3a", 0, 0, 0.0621], ["O", "3a", 0, 0, 0.172], ["O", "3a", 0, 0, 0.3495], ["O", "3a", 0, 0, 0.4413], ["O", "3a", 0, 0, 0.5689], ["O", "3a", 0, 0, 0.9525]], "relaxed_in": "r²SCAN", "starting_structure": "a calculated one, made by putting other elements into a structure from the Materials Project or the Crystallography Open Database and relaxing it with the learned potential PET-OMat"}, "values": {"electron_mass_mₑ": 0.38, "electron_masses_by_direction_mₑ": {"in the ab plane": 0.34, "along c": 0.51}, "electron_density_of_states_mass_mₑ": 0.38, "effective_density_of_conduction_states_at_300_K_per_cm3": 5.8e+18, "conduction_bottom_at": "Γ", "distance_to_the_next_conduction_band_eV": 1.27, "hole_mass_mₑ": 2.3, "hole_masses_by_direction_mₑ": {"in the ab plane": 1.6, "along c": "over 50"}, "hole_density_of_states_mass_mₑ": 4.3, "effective_density_of_valence_states_at_300_K_per_cm3": 2.2e+20, "valence_top_at": "Γ", "distance_to_the_next_valence_band_eV": 0.0}, "ground_state": {"method": "r²SCAN", "program": "dft", "energy_above_hull_meV_per_atom": 38, "magnetic_order": "none"}, "notes_on_the_results": {"notes": ["Holes, whose edge lies at Γ: 1.57 mₑ in the ab plane and 240 along c, with a harmonic mean of 2.35. Their density-of-states mass, with all bands and valleys, is 4.30 mₑ. Two bands meet at the edge."]}, "run_times": {"this_property": ["r²SCAN single point with band energies, 5 runs (11 atoms, 100 k-points): from 7 s (bands at 31 k-points) to 14 s (bands at 73 k-points) on 4 vCPUs (AMD EPYC), summing to 53 s.", "r²SCAN single point with band energies, 2 runs (11 atoms, 100 k-points, bands at 320 k-points): 10 to 14 s each on 16 vCPUs (AMD EPYC).", "BoltzTraP2, band interpolation and Boltzmann transport (11 atoms, 8 bands, 202 irreducible k-points): 17 s on 4 vCPUs (AMD EPYC).", "Together these used 11 vCPU-minutes."]}}